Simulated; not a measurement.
{"formula": "LiPuHfS4", "space_group": "Imma", "property": "electric field gradients and quadrupole couplings", "method": {"name": "r²SCAN", "program": "dft", "known_error": "In our tests on 74 crystals, none a known magnet or with a U, 83 quadrupole couplings lay typically 10% from the measured ones, but small ones can be far off, and in four salts with nearly degenerate d orbitals Fe's Mössbauer splittings were mostly 1.6 to 3 times too large."}, "notes": ["The gradients are for atoms at rest. Vzz is the tensor's principal value of largest size. A coupling is the size of eQVzz/h, for the isotope's tabulated quadrupole moment Q (Stone, IAEA, INDC(NDS)-0833, 2021). A site's number counts its element's sites in the structure's order.", "Spin–orbit coupling is left out, which can move the gradients at and beside Pu and Hf. In our tests it moved some heavy elements' by next to nothing, and Bi's in Bi₂Se₃ by over half.", "The gradients are those of the magnetic state, whose order, uneven filling of the orbitals or slight distortion can give a site a gradient or an asymmetry that the structure's symmetry forbids. Where it makes a site's atoms differ, the largest is given. An NQR line leaves out the hyperfine field of that order, which would split it.", "The remaining notes are on the crystal's structure and ground state.", "A partly filled 5f shell has several states in r²SCAN, and a calculation can end in one that is up to 0.1 eV per atom above the lowest, with another gap and another ranking of the magnetic orders.", "r²SCAN puts the filled 5f levels of plutonium too high and the empty ones too low, so the real gap may be much wider than r²SCAN's.", "With spin–orbit coupling a gap in r²SCAN is usually too narrow, so it needn't be nearer the real one than the gap without.", "r²SCAN can choose the wrong magnetic order, or give one to a crystal that really has none."], "caution": "Some of these results are doubtful; see the notes after them.", "values": {"sites": {"Li": {"Vzz_1e21_V_per_m2": 0.019, "asymmetry": 0.05, "Vzz_axis": "along b", "isotope": "7Li", "quadrupole_coupling_size_MHz": 0.018, "highest_NQR_line_MHz": 0.009}, "Pu": {"Vzz_1e21_V_per_m2": null}, "Hf": {"Vzz_1e21_V_per_m2": -8.19, "asymmetry": 0.21, "isotope": "177Hf", "quadrupole_coupling_size_MHz": 668, "highest_NQR_line_MHz": 142}, "S1": {"Vzz_1e21_V_per_m2": -2.41, "asymmetry": 0.01, "isotope": "33S", "quadrupole_coupling_size_MHz": 4.04, "highest_NQR_line_MHz": 2.02}, "S2": {"Vzz_1e21_V_per_m2": 1.86, "asymmetry": 0.17, "isotope": "33S", "quadrupole_coupling_size_MHz": 3.12, "highest_NQR_line_MHz": 1.57}}}, "structure": {"cell": {"a": 7.473, "b": 8.096, "c": 11.077}, "sites": [["Li", "4e", 0, 0.25, 0.6219], ["Pu", "4a", 0, 0, 0], ["Hf", "4c", 0.25, 0.25, 0.25], ["S", "8h", 0, 0.031, 0.2511], ["S", "8i", 0.2489, 0.25, 0.0211]], "relaxed_in": "r²SCAN", "starting_structure": "a calculated one from the Alexandria database"}, "ground_state": {"method": "r²SCAN", "program": "dft", "energy_above_hull_meV_per_atom": 29, "magnetic_order": "ferromagnetic", "kind_of_order_is_decided_in_this_method": false}, "notes_on_the_results": {"notes": ["In 10²¹ V/m², Vzz comes out as +8.7 (asymmetry 0.86) at Pu. That isn't given as a value, since the f shell may be partly filled, and this calculation can't be relied on for which of its orbitals are filled.", "Where the asymmetry is near 1, Vzz's sign and axis say little.", "The remaining notes are on the crystal's structure and ground state.", "The ground state's moments on plutonium are the spins alone, without the orbital moments that spin–orbit coupling brings. The real moments on plutonium, and their order, may be quite different, or they may vanish.", "The magnetic order is undecided, since the lowest states are too close to rank with confidence.", "The gap depends on the order: in r²SCAN and on the same k-points, another state, with opposed spins and no net moment, has a gap that is 0.16 eV wider."]}, "run_times": {"this_property": ["r²SCAN single point with electric field gradients (14 atoms, 128 k-points, spin-polarised): 31 s on 16 vCPUs (Intel Xeon)."]}}